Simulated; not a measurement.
{"formula": "Pt(NH3)4Cl2", "space_group": "I4/mmm", "property": "band gap", "method": {"name": "HSE06, without phonons or spin–orbit coupling, but for the values that name the coupling", "program": "dft", "known_error": "In our tests on crystals of molecules or rare-gas atoms, HSE06's gap was 2 to 4.6 eV narrower than our G₀W₀'s and 3.8 narrower than one measured band gap, though 0.3 above one edge of absorption."}, "notes": ["If this gap lies between the filled and the empty d levels of Pt, excitations within that shell can absorb light far below it.", "The change that spin–orbit coupling makes to the gap is from HSE06 made self-consistent with it."], "structure": {"cell": {"a": 10.007, "c": 8.393}, "sites": [["Pt", "4e", 0, 0, 0.2011], ["N", "16n", 0, 0.2048, 0.2069], ["H", "16n", 0, 0.2337, 0.3234], ["H", "32o", 0.0833, 0.2434, 0.1529], ["Cl", "8h", 0.2744, 0.2744, 0]], "relaxed_in": "r²SCAN+rVV10", "starting_structure": "a calculated one from the Open Quantum Materials Database"}, "values": {"band_gap_eV": 4.26, "gap_type": "direct", "valence_top_at": "Γ", "conduction_bottom_at": "Γ", "least_direct_gap_eV": 4.26, "band_gap_with_spin_orbit_eV": 4.08, "least_direct_gap_with_spin_orbit_eV": 4.08}, "ground_state": {"method": "r²SCAN+rVV10", "program": "dft", "energy_above_hull_meV_per_atom": 7, "band_gap_eV": 3.21, "band_gap_with_spin_orbit_eV": 3.02, "magnetic_order": "none"}, "run_times": {"this_property": ["HSE06 single point with band energies (38 atoms, 3×3×3 k-mesh, bands at 7 k-points): 36 s on 16 vCPUs (Intel Xeon).", "HSE06 single point (38 atoms, 2×2×2 k-mesh): 18 s on 16 vCPUs (Intel Xeon).", "HSE06+SOC single point (38 atoms, 2×2×2 k-mesh): 53 s on 16 vCPUs (Intel Xeon).", "Together these used 29 vCPU-minutes."]}}